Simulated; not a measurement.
{"film": "amorphous Ga–Zn oxide (Ga:Zn = 1:2)", "defect": "an oxygen vacancy", "method": "Plane-wave PAW DFT in VASP 6.6.1, with the potentials In_d, Ga_d_GW, Zn, O and H, at 450 eV, in a periodic amorphous cell of about 72 metal atoms, made self-consistent at the one k-point (¼, ¼, ¼). Each run begins with a rough one in PBEsol, which in a charged cell gives a BRMIX warning, as it starts from neutral atoms. Every run is a single point at a structure that r²SCAN relaxed in our DFT code, in a cell that a learned potential had quenched. A defect's structure is a minimum from a search about one site. It needn't be the lowest there, nor its charge the stable one. The cell has one defect for about 100 O, and a uniform background cancels any charge. Its O are matched to the perfect film's by the least movement, which also names any vacant site, and a distance from the defect is from the nearest of that site and its H. The O K edge is the absorption of X-rays by one O's 1s electron, in the dipole approximation, as the mean of three polarisations. The cell is made self-consistent, without spin, with a whole 1s electron or half of one taken from that O and from the cell, in the meta-GGA r²SCAN or LAK. With that density held, the empty levels are found at four special k-points. A line's energy is its level, plus the cost in total energy of the whole hole in the same functional, plus one constant for each method, which puts crystalline ZnO's highest peak at 537.6 eV, the median of seven published spectra, which span 1.1 eV. Lines are Gaussians, 1 eV wide at half height, and there are no vibrations or excitations of a second electron. Everything is for 528 to 548 eV. The edge is where the cross-section first reaches 0.25 Mb, the mean energy is weighted by it, and a peak is a maximum that stands out by 3% of the highest. An initial-state shift is the depth of r²SCAN's 1s level with no hole, less the mean in the perfect cell. For that, the levels of the half of the atoms that lie furthest from the defect are aligned with the perfect cell's. The O is the hydroxyl's, or at a vacancy the one within 4 Å whose level the vacancy changes most, up or down. It's compared with the O at the same site of the perfect film. A film's spectrum would be the mean over all its O. The initial-state shifts aren't corrected for the charged defect's periodic images or background. In, Ga and Zn count as bonded to O within 2.65, 2.35 and 2.5 Å, and to H within 2.45, 2.2 and 2.25, and H to O within 1.3.", "film's_making": "The film is modelled by 7 cubic, periodic and stoichiometric cells of 156 atoms, with no surface and no hydrogen of their own. A learned potential cooled each from a melt, at 30 K/ps from 1,900 to 700 K, at no pressure. Most compositions were cooled more slowly, but those like this one then tend to crystallise. 1 more of this film's cells was dropped for beginning to crystallise. r²SCAN relaxed the cells to zero pressure, though a cube keeps a shear stress of about 1 GPa, and aged them: it put a vacancy (neutral, and +2) or a proton at each O, or a hydride beside each metal atom, relaxed, undid that and relaxed again, and kept any form that was over 0.04 eV lower with no O–O or metal–metal bond. A wider search can still find lower ones. A sputtered or ALD film isn't made so, and its structure may differ.", "known_errors": "At three sites in r²SCAN with a whole hole, a 3×3×3 mesh in place of the four k-points changed the cross-section by 1% on average, and moved the edge and peaks by at most 0.1 eV, though a faint peak can come or go. No larger cell was tried, and no second code has repeated a spectrum.", "lab_check": "Six measured peaks of crystalline β-Ga₂O₃, In₂O₃ and Mg(OH)₂ were compared with our nearest ones. On the scale that we had fixed beforehand, from the highest peaks of ZnO and MgO, r²SCAN's with a whole hole were 1.0 eV off on average, or 30% of the peaks' spacing, which misses our bar of 15%. That matched different peaks of MgO, so after seeing the spectra we set the scale here on ZnO alone. On it the miss is 0.5 eV (15%) with a whole hole in either functional, which is no fresh test. Half a hole does as well on the oxides, but gives no separate first peak in the hydroxide. The heights weren't checked, and we found no measured spectrum of a film like these or of a defect.", "series": "O K edges: oxygen vacancies in amorphous Ga–Zn oxide (Ga:Zn = 1:2)", "cell": {"name": "cell 7, site 122, from a later search", "atoms_with_no_defect": "Ga24 Zn48 O84", "side_Å": 12.62, "film's_density_g/cm³": 5.14}, "charge": "+2", "metals_about_the_vacant_site_in_the_perfect_film": "Zn3", "atoms_within_4_Å_of_the_defect_or_described_below,_by_their_numbers_in_this_cell,_xyz_in_Å": "the vacant site: 0.00 0.00 0.00; Zn 40: 1.15 -0.07 -1.35; Zn 65: -1.23 1.35 0.30; O 93: 1.76 -0.61 0.48; O 87: -0.65 0.65 1.93; O 95: 1.11 1.85 -0.78; O 130: -2.75 0.64 -0.69; Ga 18: 1.41 -1.94 1.78; O 109: -0.38 -2.22 2.06; Ga 20: -1.56 -0.86 2.48; O 108: -1.83 -1.88 -1.62; Ga 15: 2.50 1.92 0.46; Zn 59: 0.90 0.88 3.00; O 139: 0.05 0.01 -3.30; O 126: -1.16 3.21 -0.02; Zn 68: -3.11 -1.43 -0.30; O 142: -3.12 -0.98 1.53; Ga 2: 0.17 3.45 -1.23; O 141: 2.24 1.94 2.24; O 96: 2.52 -0.70 -2.65; Zn 35: -1.75 -0.78 -3.21; Zn 32: 3.71 -1.21 0.46", "about_this_form": ["The perfect film here is a lower form of the cell, to which the search for this defect led.", "The film doesn't go back once this defect is undone, so its changes include a lasting rearrangement."], "O": "atom 130", "is": "the most changed O within 4 Å", "neighbours_(and_how_many_O_each_metal_has)": "Zn at 1.91 Å (4 O), Zn at 1.96 Å (3 O), Zn at 2.00 Å (4 O), Zn at 2.14 Å (4 O)", "from_the_defect_Å": 2.91, "in_the_perfect_film": "Zn at 1.89 Å (4 O), Zn at 2.02 Å (4 O), Zn at 2.07 Å (4 O), Zn at 2.16 Å (4 O)", "moved_from_there_Å": 0.5, "initial-state_shift_in_r²SCAN_eV": 0.23, "of_which_the_change_from_the_perfect_film_eV": 1.0, "absorption_in_the_perfect_film": {"cross-section_in_Mb_at_every_0.5_eV_from_528_eV": {"r²SCAN, whole hole": "0.00 0.00 0.00 0.00 0.01 0.04 0.10 0.22 0.41 0.63 0.84 0.99 1.02 0.93 0.79 0.76 0.82 0.91 0.91 0.80 0.62 0.45 0.42 0.42 0.38 0.38 0.45 0.51 0.51 0.48 0.46 0.42 0.39 0.38 0.42 0.45 0.41 0.36 0.34 0.37 0.39", "r²SCAN, half a hole": "0.00 0.00 0.00 0.01 0.03 0.07 0.14 0.24 0.37 0.53 0.73 0.93 1.01 0.97 0.94 0.95 0.97 1.04 1.10 1.02 0.79 0.67 0.64 0.56 0.49 0.51 0.58 0.61 0.60 0.60 0.55 0.50 0.48 0.49 0.53 0.51 0.45 0.40 0.41 0.43 0.42", "LAK, whole hole": "0.00 0.00 0.00 0.00 0.02 0.05 0.12 0.27 0.49 0.70 0.88 0.97 0.96 0.84 0.74 0.75 0.81 0.84 0.82 0.74 0.59 0.46 0.44 0.41 0.35 0.37 0.45 0.50 0.48 0.45 0.43 0.40 0.39 0.40 0.45 0.46 0.40 0.34 0.34 0.36 0.37"}, "peaks_in_eV_(and_Mb)": {"r²SCAN, whole hole": "533.9 (1.03), 536.7 (0.92), 541.7 (0.52), 545.4 (0.45)", "r²SCAN, half a hole": "534.0 (1.01), 537.0 (1.10), 541.4 (0.61), 545.1 (0.53)", "LAK, whole hole": "533.7 (0.98), 536.5 (0.84), 541.6 (0.50), 545.3 (0.46)"}, "edge_eV": {"r²SCAN, whole hole": 531.58, "r²SCAN, half a hole": 531.54, "LAK, whole hole": 531.43}, "mean_energy_eV": {"r²SCAN, whole hole": 538.42, "r²SCAN, half a hole": 538.69, "LAK, whole hole": 538.35}}, "absorption_with_the_defect": {"cross-section_in_Mb_at_every_0.5_eV_from_528_eV": {"r²SCAN, whole hole": "0.00 0.00 0.00 0.00 0.00 0.00 0.02 0.08 0.26 0.60 0.86 1.02 1.24 1.31 1.06 0.75 0.63 0.59 0.55 0.56 0.60 0.59 0.51 0.41 0.36 0.39 0.46 0.53 0.58 0.54 0.48 0.47 0.48 0.51 0.50 0.41 0.38 0.42 0.42 0.37 0.34", "r²SCAN, half a hole": "0.00 0.00 0.00 0.00 0.00 0.02 0.05 0.15 0.32 0.49 0.62 0.85 1.26 1.46 1.25 1.02 0.90 0.80 0.73 0.74 0.73 0.69 0.59 0.47 0.43 0.48 0.57 0.67 0.70 0.62 0.56 0.55 0.60 0.64 0.55 0.46 0.48 0.50 0.46 0.42 0.41", "LAK, whole hole": "0.00 0.00 0.00 0.00 0.00 0.01 0.04 0.12 0.36 0.70 0.87 1.03 1.24 1.19 0.89 0.66 0.61 0.57 0.54 0.58 0.60 0.55 0.46 0.38 0.35 0.39 0.46 0.51 0.54 0.50 0.46 0.45 0.47 0.50 0.49 0.41 0.39 0.41 0.40 0.35 0.34"}, "peaks_in_eV_(and_Mb)": {"r²SCAN, whole hole": "534.3 (1.32), 538.1 (0.61), 542.0 (0.58), 544.7 (0.52), 546.7 (0.43)", "r²SCAN, half a hole": "534.4 (1.46), 541.8 (0.70), 544.4 (0.64)", "LAK, whole hole": "534.2 (1.27), 537.9 (0.60), 541.9 (0.54), 544.7 (0.50)"}, "edge_eV": {"r²SCAN, whole hole": 531.99, "r²SCAN, half a hole": 531.81, "LAK, whole hole": 531.81}, "mean_energy_eV": {"r²SCAN, whole hole": 538.66, "r²SCAN, half a hole": 538.86, "LAK, whole hole": 538.57}}, "change_from_the_perfect_film_eV": {"edge": {"r²SCAN, whole hole": 0.41, "r²SCAN, half a hole": 0.28, "LAK, whole hole": 0.38}, "mean energy": {"r²SCAN, whole hole": 0.24, "r²SCAN, half a hole": 0.18, "LAK, whole hole": 0.22}}, "run_times": ["r²SCAN ground state, with core levels and field gradients, in VASP, 2 runs (155 to 156 atoms): 343 to 371 s each on 16 vCPUs (AMD EPYC).", "r²SCAN single point with a core hole, and its absorption at that density, in VASP, 2 runs (155 to 156 atoms): 1,797 to 2,224 s each on 16 vCPUs (AMD EPYC).", "r²SCAN single point with half a core hole, and its absorption at that density, in VASP, 2 runs (155 to 156 atoms): 1,431 to 2,073 s each on 16 vCPUs (Intel Xeon).", "LAK single point with a core hole, and its absorption at that density, in VASP, 2 runs (155 to 156 atoms): 2,046 to 2,189 s each on 16 vCPUs (AMD EPYC, Intel Xeon).", "LAK ground state, with core levels and field gradients, in VASP, 2 runs (155 to 156 atoms): 495 to 521 s each on 16 vCPUs (AMD EPYC)."]}